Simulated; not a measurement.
{"formula": "KHC3O2", "space_group": "P2_1/c", "property": "refractive index and optical absorption", "method": {"name": "r²SCAN by independent particles, moved to HSE06's gap, without excitons, local fields, phonons or spin–orbit coupling", "program": "dft", "known_error": "In our tests on 54 crystals with direct gaps over 1.2 eV, it missed the refractive index measured below the gap by 3% on average, while Abbe numbers were about a quarter too high, and absorption near the edge was often only half the measured."}, "notes": ["Local fields, which are strong in a molecule or a molecular ion, would lower the index most along its bonds, and can halve the birefringence, though they hardly changed a carbonate's.", "The onsets share the error of HSE06's gap. In our tests on 150 semiconductors to which it gave 1 to 4 eV, HSE06 missed the measured gap by 0.3 eV on average, and was up to about 1 eV too narrow in ionic ones.", "The remaining notes are on the crystal's structure and ground state.", "The gap in r²SCAN is typically 20 to 30% too narrow, by our tests."], "caution": "Some of these results are doubtful; see the notes after them.", "structure": {"cell": {"a": 3.93, "b": 11.183, "c": 8.36, "beta": 103.4}, "sites": [["K", "4e", 0.2435, 0.1642, 0.46], ["H", "4e", 0.3204, 0.6546, 0.6852], ["C", "4e", 0.3001, 0.6055, 0.4348], ["C", "4e", 0.4025, 0.5894, 0.6053], ["C", "4e", 0.4057, 0.5103, 0.3226], ["O", "4e", 0.1316, 0.6951, 0.367], ["O", "4e", 0.3172, 0.5278, 0.17]], "relaxed_in": "r²SCAN", "starting_structure": "a measured one from the Crystallography Open Database"}, "values": {"refractive_index_at_long_wavelengths": 1.83, "electronic_permittivity": 3.36, "refractive_index_at_589_nm": 1.96, "refractive_index_at_589_nm_by_polarisation": {"at 19° from a": 1.64, "along b": 1.91, "at 32° from c": 2.29}, "birefringence_at_long_wavelengths": 0.498, "birefringence_at_589_nm": 0.644, "abbe_number": 5.8, "onset_of_direct_absorption_at_1_per_μm_eV": 2.78, "onset_above_band_gap_eV": 0.03, "onset_of_direct_absorption_at_10_per_μm_eV": 2.82, "direct_absorption_at_589_nm_per_μm": 0, "efficiency_of_an_ideal_solar_cell_0.5_μm_thick_by_direct_absorption_percent": 5.9}, "ground_state": {"method": "r²SCAN", "program": "dft", "energy_above_hull_meV_per_atom": 223, "magnetic_order": "none"}, "notes_on_the_results": {"notes": ["Every transition is moved up by 0.75 eV, which makes the least direct gap 2.78 eV, as in HSE06. The band gap in HSE06 is 2.75 eV, and without phonons nothing is absorbed between the two.", "The transition across r²SCAN's least direct gap, at Γ, is forbidden or nearly so: its Kane energy 2|p|²/m is under 0.01 eV. The first transition at that point whose mean Kane energy is 1 eV or more lies 0.70 eV higher. But absorption is strong just above that gap, so the transition across the least direct gap doesn't describe the edge.", "Some polarisation reaches 1 per μm at 2.78 eV, but from 3.08 to 3.25 eV none does, and only at 3.38 eV do they all. The first polarisation lies nearly perpendicular to the bc plane and the last at 13° from a, 35° apart. In between, the strongest absorption falls back to 0.00 per μm, at 3.17 eV.", "Up to 10 eV, the mean ε₂, smoothed, has 6 peaks, of which the lowest in energy and the most prominent are 1.0 at 2.9 eV, 6.5 at 3.6 eV, 8.9 at 6.4 eV and 2.2 at 9.8 eV.", "Sunlight (AM1.5G) offers 3.5 mA/cm² above the band gap of 2.75 eV, of which a film 500 nm thick on a mirror, with no reflection at its front, absorbs 2.6. With only the radiative loss of a perfect absorber with that gap, a film's efficiency would be 5.9%.", "A weaker band lies below the main absorption, and the onset at 1 per μm may be either's."]}, "run_times": {"this_property": ["HSE06 single point with band energies (28 atoms, 24 k-points, bands at 5 k-points): 39 s on 16 vCPUs (AMD EPYC).", "r²SCAN single point with independent-particle optics, 2 runs (28 atoms, 48 k-points): 23 s (1 k-point for the optics, 39 empty bands) and 16 min (79 empty bands) on 4 vCPUs (AMD EPYC).", "Together these used 76 vCPU-minutes."]}}